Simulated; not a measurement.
{"formula": "Au5CdAl2", "space_group": "Immm", "property": "orbital make-up of the electronic states", "method": {"name": "r²SCAN, with Löwdin's projections of the states", "program": "our DFT code", "known_error": "In our tests on 61 crystals, our DFT code and VASP agreed within 0.05 eV on a centre and 1 point on a share nine times in ten, but another choice of orbitals often changes a share by 10 to 60% of itself, and typically moves a centre by 0.1 eV, or by 0.3 for an early metal's d and 0.7 for a metal's p."}, "notes": ["Our DFT code projects the states on free atoms' orbitals, made orthogonal by Löwdin's method, and our own script averages over energy, so counts and shares are approximate.", "A shell's centre is the mean energy of the middle 80% of its filled states, over all its element's atoms, and its marks are the means around their 10% and 90% points. Its count includes its share of the bonds, so a formally empty shell has one too.", "In our tests against measurement (in arXiv:1505.05245 and arXiv:2007.11150), r²SCAN put the d states of Zn and Cd 1.6 to 3.2 eV too high.", "Energies are from the Fermi level, and states are counted down to −12 eV, or −17 for Cd 4d and Al 3p. A shell may have gaps between its marks, so its centre is a mean and needn't be a level. Weight in a distant band can pull a mark far out, and the centre too.", "Densities of states are of both spins, and are converged to about 5%, except beside narrow peaks and in dips. Those at the Fermi level are averaged over about 0.1 eV, so beside a steep edge they take in its tail.", "These states are calculated without spin–orbit coupling, which would split Au 5d."], "caution": "Some of these results are doubtful; see the notes after them.", "structure": {"cell": {"a": 4.006, "b": 5.654, "c": 13.064}, "sites": [["Au", "2a", 0, 0, 0], ["Au", "8l", 0, 0.25, 0.3709], ["Cd", "2d", 0.5, 0, 0.5], ["Al", "4i", 0, 0, 0.2084]], "relaxed_in": "r²SCAN", "starting_structure": "a calculated one from the Alexandria database"}, "values": {"filled_shells": {"Au 5d": {"electrons_per_atom": 9.7, "centre_eV": -5.07, "lower_mark_eV": -6.7, "upper_mark_eV": -3.4}, "Cd 4d": {"electrons_per_atom": 10.0, "centre_eV": -9.32, "lower_mark_eV": -9.5, "upper_mark_eV": -8.5}, "Al 3p": {"electrons_per_atom": 2.3, "centre_eV": -4.13, "lower_mark_eV": -7.7, "upper_mark_eV": -0.6}}, "states_at_the_fermi_level_per_eV_per_atom": 0.3, "mean_states_per_eV_per_atom_in_ranges_from_the_fermi_level": {"−1.5 to 0 eV": 0.3, "−0.3 to 0 eV": 0.3, "0 to 0.3 eV": 0.3, "0 to 1.5 eV": 0.28}, "shares_at_the_fermi_level_percent": {"Al 3p": 32, "Au 5d": 17, "the rest": 51}, "states_at_the_fermi_level_per_eV_per_atom_of_its_element": {"Au 5d": 0.079, "Cd 4d": 0.005, "Al 3p": 0.38}}, "ground_state": {"method": "r²SCAN", "program": "our DFT code", "energy_above_hull_meV_per_atom": 8, "magnetic_order": "none"}, "notes_on_the_results": {"notes": ["Within 1.5 eV of the Fermi level the density of states, per eV and atom and averaged over about 0.1 eV, is highest (0.34) at −0.75 eV. Within 1.5 eV of the Fermi level it is lowest (0.22) at the upper end of that range.", "The rest of the states lies in shells that aren't named, such as most elements' outer s, or in no orbital, as between the atoms. At the Fermi level it is so large that the named shells are a poor description. Most metals' empty p shells aren't projected on, so their neighbours' counts and shares take in part of that weight."]}, "run_times": {"this_property": ["Our DFT code, r²SCAN single point with density of states (8 atoms, 9×9×9 k-mesh, 17×17×17 k-mesh for the density of states): 59 s on 16 vCPUs (Intel Xeon)."]}}